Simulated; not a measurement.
{"series": "Metals through monolayer 1T-HfSe₂ with no defect", "what_changes": "the metal", "about": "These values are gathered from the members' own records, and the series may have further members that aren't given here. A pair of members is compared in the methods that have both. The methods disagree on it if two put it in opposite orders, each by more than any stated margin, and it's otherwise too close to tell if one is within that margin. Signs are counted likewise. A percentage is null where the mean size is within the margin. Agreement between methods doesn't show that they're right.", "quantities": [{"quantity": "the barrier for one neutral atom to pass through, from where it lands on the upper face (0 where it falls into the opening; a low one can hide a deep trap, as it leaves out the energy to get away), in eV", "methods_and_checks": ["Plane-wave PAW DFT in our DFT code, on a neutral, free-standing sheet. r²SCAN+rVV10 (in TaS₂ and NbS₂, rev-vdW-DF2) relaxed the minima and paths, which the learned potential PET-MAD-S 1.6 proposed, and the other functionals are single points at its structures. The barriers are unchecked, as we found no measured one for a metal's passage through a known opening. Against related measurements, mostly on supported sheets or bulk crystals, r²SCAN+rVV10 missed two of our marks. Taking a top under the free atom's energy plus 0.3 eV as passable, it gave 4 of 5 reported outcomes (3 of them inferred with DFT's help), but not the only one that was blocked, Au at bilayer silica. For K on graphene it gave a binding 46% (0.46 eV) stronger, and a height just over 7% lower, than those on graphite, against marks of 25% and 7%. It met our marks on 6 bond lengths in graphene's holes (1.2% off on average; 4 are EXAFS fits of N-doped carbon powders) and on adatoms' sites and magnetism (5 of 6 right, but not Co's site). The search can miss a lower path or minimum. A second one, with other random starts and twice the effort, moved 5 of 58 random cases' barriers by over 0.1 eV: one down by 0.4 eV (53%), and four up by 8 to 14%. Another learned potential led DFT to a barrier over 0.1 eV lower in 2 of 27 (by 4 to 5%), and to such a deeper minimum in 1 of 28 (by 7% of its binding). Cells about twice as large moved 10 barriers by 0.05 eV on average (1.5% of their mean, but 45% of the smallest), and their binding energies by up to 7%, though the cases that depend most on the k-mesh weren't among them. In 4 cases VASP, on the same structures, differed by up to 0.02 eV in the barrier (at most 8%) and up to 0.13 eV in the binding energy (29% of that one)."], "members": [{"member": "Li", "note": "The finer k-mesh moved r²SCAN+rVV10's barrier from 2.96 to 3.41 eV, so it probably depends on the cell's size too. On that mesh the guest leaves a band partly filled, which at this coverage costs an energy that a lone atom wouldn't pay.", "r²SCAN+rVV10": 3.41, "HSE06+rVV10": 3.36, "rev-vdW-DF2": 2.97, "RPBE": 2.93}, {"member": "Na", "note": "The finer k-mesh moved r²SCAN+rVV10's barrier from 3.98 to 4.58 eV, so it probably depends on the cell's size too. On that mesh the guest leaves a band partly filled, which at this coverage costs an energy that a lone atom wouldn't pay.", "r²SCAN+rVV10": 4.58, "HSE06+rVV10": 4.62, "rev-vdW-DF2": 4.06, "RPBE": 4.0}, {"member": "Mg", "note": "The finer k-mesh moved r²SCAN+rVV10's binding energy from 1.57 to 1.30 eV, so it probably depends on the cell's size too. On that mesh the guest leaves a band partly filled, which at this coverage costs an energy that a lone atom wouldn't pay. The finer k-mesh moved r²SCAN+rVV10's barrier from 2.70 to 3.23 eV, so it probably depends on the cell's size too. On that mesh the guest leaves a band partly filled, which at this coverage costs an energy that a lone atom wouldn't pay.", "r²SCAN+rVV10": 3.23, "HSE06+rVV10": 3.14, "rev-vdW-DF2": 2.76, "RPBE": 2.61}, {"member": "Al", "note": "The finer k-mesh moved r²SCAN+rVV10's barrier from 2.19 to 2.67 eV, so it probably depends on the cell's size too. On that mesh the guest leaves a band partly filled, which at this coverage costs an energy that a lone atom wouldn't pay.", "r²SCAN+rVV10": 2.67, "HSE06+rVV10": 2.79, "rev-vdW-DF2": 2.53, "RPBE": 2.52}, {"member": "K", "note": "The finer k-mesh moved r²SCAN+rVV10's barrier from 5.59 to 6.34 eV, so it probably depends on the cell's size too. On that mesh the guest leaves a band partly filled, which at this coverage costs an energy that a lone atom wouldn't pay.", "r²SCAN+rVV10": 6.34, "HSE06+rVV10": 6.4, "rev-vdW-DF2": 5.62, "RPBE": 5.59}, {"member": "Ca", "note": "The finer k-mesh moved r²SCAN+rVV10's binding energy from 3.74 to 3.46 eV, so it probably depends on the cell's size too. On that mesh the guest leaves a band partly filled, which at this coverage costs an energy that a lone atom wouldn't pay. The finer k-mesh moved r²SCAN+rVV10's barrier from 3.92 to 4.52 eV, so it probably depends on the cell's size too. On that mesh the guest leaves a band partly filled, which at this coverage costs an energy that a lone atom wouldn't pay.", "r²SCAN+rVV10": 4.52, "HSE06+rVV10": 4.47, "rev-vdW-DF2": 3.95, "RPBE": 3.93}, {"member": "Sc", "note": "The finer k-mesh moved r²SCAN+rVV10's binding energy from 4.56 to 3.95 eV, so it probably depends on the cell's size too. On that mesh the guest leaves a band partly filled, which at this coverage costs an energy that a lone atom wouldn't pay.", "r²SCAN+rVV10": 2.64, "HSE06+rVV10": 2.51, "rev-vdW-DF2": 2.3, "RPBE": 2.32}, {"member": "V", "note": "The finer k-mesh moved r²SCAN+rVV10's binding energy from 3.47 to 3.00 eV, so it probably depends on the cell's size too. On that mesh the guest leaves a band partly filled, which at this coverage costs an energy that a lone atom wouldn't pay.", "r²SCAN+rVV10": 2.24, "HSE06+rVV10": 2.38, "rev-vdW-DF2": 1.83, "RPBE": 1.93}, {"member": "Cr", "note": "The finer k-mesh moved r²SCAN+rVV10's barrier from 2.30 to 2.76 eV, so it probably depends on the cell's size too. On that mesh the guest leaves a band partly filled, which at this coverage costs an energy that a lone atom wouldn't pay.", "r²SCAN+rVV10": 2.76, "HSE06+rVV10": 2.82, "rev-vdW-DF2": 2.35, "RPBE": 2.36}, {"member": "Mn", "note": "The finer k-mesh moved r²SCAN+rVV10's binding energy from 2.47 to 2.08 eV, so it probably depends on the cell's size too. On that mesh the guest leaves a band partly filled, which at this coverage costs an energy that a lone atom wouldn't pay.", "r²SCAN+rVV10": 2.15, "HSE06+rVV10": 2.31, "rev-vdW-DF2": 1.76, "RPBE": 1.82}, {"member": "Fe", "r²SCAN+rVV10": 2.22, "HSE06+rVV10": 2.41, "rev-vdW-DF2": 1.93, "RPBE": 2.02}, {"member": "Co", "note": "In r²SCAN+rVV10 the cell's moment is 3 μB at the upper landing and 1 at the top, so the barrier assumes that the spin changes freely on the way.", "r²SCAN+rVV10": 1.6, "HSE06+rVV10": 2.01, "rev-vdW-DF2": 1.25, "RPBE": 1.43}, {"member": "Ni", "note": "The finer k-mesh moved r²SCAN+rVV10's barrier from 1.53 to 1.80 eV, so it probably depends on the cell's size too.", "r²SCAN+rVV10": 1.8, "HSE06+rVV10": 1.94, "rev-vdW-DF2": 1.54, "RPBE": 1.68}, {"member": "Cu", "note": "The finer k-mesh moved r²SCAN+rVV10's barrier from 1.75 to 2.15 eV, so it probably depends on the cell's size too. On that mesh the guest leaves a band partly filled, which at this coverage costs an energy that a lone atom wouldn't pay.", "r²SCAN+rVV10": 2.15, "HSE06+rVV10": 2.19, "rev-vdW-DF2": 1.8, "RPBE": 1.9}, {"member": "Zn", "note": "The finer k-mesh moved r²SCAN+rVV10's barrier from 1.96 to 2.65 eV, so it probably depends on the cell's size too.", "r²SCAN+rVV10": 2.65, "HSE06+rVV10": 2.82, "rev-vdW-DF2": 2.55, "RPBE": 2.77}, {"member": "Ga", "note": "The finer k-mesh moved r²SCAN+rVV10's barrier from 2.93 to 3.56 eV, so it probably depends on the cell's size too. On that mesh the guest leaves a band partly filled, which at this coverage costs an energy that a lone atom wouldn't pay.", "r²SCAN+rVV10": 3.56, "HSE06+rVV10": 3.58, "rev-vdW-DF2": 3.27, "RPBE": 3.41}, {"member": "Sr", "note": "The finer k-mesh moved r²SCAN+rVV10's binding energy from 3.73 to 3.46 eV, so it probably depends on the cell's size too. On that mesh the guest leaves a band partly filled, which at this coverage costs an energy that a lone atom wouldn't pay. The finer k-mesh moved r²SCAN+rVV10's barrier from 4.71 to 5.37 eV, so it probably depends on the cell's size too. On that mesh the guest leaves a band partly filled, which at this coverage costs an energy that a lone atom wouldn't pay.", "r²SCAN+rVV10": 5.37, "HSE06+rVV10": 5.35, "rev-vdW-DF2": 4.72, "RPBE": 4.61}, {"member": "Y", "note": "In r²SCAN+rVV10 the cell's moment is 3 μB at the upper landing and 1 at the top, so the barrier assumes that the spin changes freely on the way. The finer k-mesh moved r²SCAN+rVV10's binding energy from 4.84 to 4.18 eV, so it probably depends on the cell's size too. On that mesh the guest leaves a band partly filled, which at this coverage costs an energy that a lone atom wouldn't pay. The finer k-mesh moved r²SCAN+rVV10's barrier from 2.59 to 2.87 eV, so it probably depends on the cell's size too. On that mesh the guest leaves a band partly filled, which at this coverage costs an energy that a lone atom wouldn't pay.", "r²SCAN+rVV10": 2.87, "HSE06+rVV10": 2.74, "rev-vdW-DF2": 2.43, "RPBE": 2.44}, {"member": "Zr", "note": "In r²SCAN+rVV10 the cell's moment is 2 μB at the upper landing and 0 at the top, so the barrier assumes that the spin changes freely on the way. The finer k-mesh moved r²SCAN+rVV10's binding energy from 5.05 to 4.48 eV, so it probably depends on the cell's size too.", "r²SCAN+rVV10": 2.07, "HSE06+rVV10": 2.14, "rev-vdW-DF2": 1.8, "RPBE": 1.87}, {"member": "Nb", "note": "The finer k-mesh moved r²SCAN+rVV10's binding energy from 4.63 to 4.06 eV, so it probably depends on the cell's size too. The finer k-mesh moved r²SCAN+rVV10's barrier from 1.81 to 2.21 eV, so it probably depends on the cell's size too.", "r²SCAN+rVV10": 2.21, "HSE06+rVV10": 2.31, "rev-vdW-DF2": 1.66, "RPBE": 1.75}, {"member": "Mo", "note": "The finer k-mesh moved r²SCAN+rVV10's binding energy from 3.27 to 2.73 eV, so it probably depends on the cell's size too.", "r²SCAN+rVV10": 2.04, "HSE06+rVV10": 2.13, "rev-vdW-DF2": 1.71, "RPBE": 1.76}, {"member": "Ru", "note": "In r²SCAN+rVV10 the cell's moment is 2 μB at the upper landing and 0 at the top, so the barrier assumes that the spin changes freely on the way. The finer k-mesh moved r²SCAN+rVV10's binding energy from 4.58 to 4.33 eV, so it probably depends on the cell's size too.", "r²SCAN+rVV10": 1.73, "HSE06+rVV10": 1.94, "rev-vdW-DF2": 1.31, "RPBE": 1.51}, {"member": "Rh", "note": "The finer k-mesh moved r²SCAN+rVV10's barrier from 1.24 to 1.55 eV, so it probably depends on the cell's size too.", "r²SCAN+rVV10": 1.55, "HSE06+rVV10": 1.63, "rev-vdW-DF2": 1.41, "RPBE": 1.46}, {"member": "Pd", "note": "The finer k-mesh moved r²SCAN+rVV10's barrier from 1.60 to 2.02 eV, so it probably depends on the cell's size too.", "r²SCAN+rVV10": 2.02, "HSE06+rVV10": 2.17, "rev-vdW-DF2": 1.73, "RPBE": 1.85}, {"member": "Ag", "note": "The finer k-mesh moved r²SCAN+rVV10's barrier from 2.04 to 2.53 eV, so it probably depends on the cell's size too. On that mesh the guest leaves a band partly filled, which at this coverage costs an energy that a lone atom wouldn't pay.", "r²SCAN+rVV10": 2.53, "HSE06+rVV10": 2.68, "rev-vdW-DF2": 2.14, "RPBE": 2.41}, {"member": "Cd", "note": "The finer k-mesh moved r²SCAN+rVV10's barrier from 3.15 to 3.87 eV, so it probably depends on the cell's size too.", "r²SCAN+rVV10": 3.87, "HSE06+rVV10": 3.92, "rev-vdW-DF2": 3.58, "RPBE": 3.86}, {"member": "In", "note": "The finer k-mesh moved r²SCAN+rVV10's barrier from 4.12 to 4.72 eV, so it probably depends on the cell's size too. On that mesh the guest leaves a band partly filled, which at this coverage costs an energy that a lone atom wouldn't pay.", "r²SCAN+rVV10": 4.72, "HSE06+rVV10": 4.64, "rev-vdW-DF2": 4.42, "RPBE": 4.63}, {"member": "Sn", "note": "In r²SCAN+rVV10 the cell's moment is 2 μB at the upper landing and 0 at the top, so the barrier assumes that the spin changes freely on the way. The finer k-mesh moved r²SCAN+rVV10's binding energy from 2.24 to 1.94 eV, so it probably depends on the cell's size too. On that mesh the guest leaves a band partly filled, which at this coverage costs an energy that a lone atom wouldn't pay. The finer k-mesh moved r²SCAN+rVV10's barrier from 3.07 to 3.50 eV, so it probably depends on the cell's size too. On that mesh the guest leaves a band partly filled, which at this coverage costs an energy that a lone atom wouldn't pay.", "r²SCAN+rVV10": 3.5, "HSE06+rVV10": 3.41, "rev-vdW-DF2": 3.26, "RPBE": 3.17}, {"member": "Sb", "note": "The finer k-mesh moved r²SCAN+rVV10's binding energy from 0.71 to 0.36 eV, so it probably depends on the cell's size too. The finer k-mesh moved r²SCAN+rVV10's barrier from 2.36 to 2.77 eV, so it probably depends on the cell's size too.", "r²SCAN+rVV10": 2.77, "HSE06+rVV10": 2.72, "rev-vdW-DF2": 2.36, "RPBE": 2.31}, {"member": "Cs", "note": "The finer k-mesh moved r²SCAN+rVV10's barrier from 7.06 to 7.83 eV, so it probably depends on the cell's size too. On that mesh the guest leaves a band partly filled, which at this coverage costs an energy that a lone atom wouldn't pay.", "r²SCAN+rVV10": 7.83, "HSE06+rVV10": 7.7, "rev-vdW-DF2": 6.97, "RPBE": 7.08}, {"member": "Hf", "note": "In r²SCAN+rVV10 the cell's moment is 2 μB at the upper landing and 0 at the top, so the barrier assumes that the spin changes freely on the way. The finer k-mesh moved r²SCAN+rVV10's binding energy from 5.13 to 4.51 eV, so it probably depends on the cell's size too.", "r²SCAN+rVV10": 1.68, "HSE06+rVV10": 1.76, "rev-vdW-DF2": 1.49, "RPBE": 1.52}, {"member": "Ta", "note": "The finer k-mesh moved r²SCAN+rVV10's binding energy from 5.39 to 4.80 eV, so it probably depends on the cell's size too.", "r²SCAN+rVV10": 1.5, "HSE06+rVV10": 1.52, "rev-vdW-DF2": 1.3, "RPBE": 1.3}, {"member": "W", "note": "The finer k-mesh moved r²SCAN+rVV10's binding energy from 4.56 to 4.02 eV, so it probably depends on the cell's size too.", "r²SCAN+rVV10": 1.67, "HSE06+rVV10": 1.74, "rev-vdW-DF2": 1.36, "RPBE": 1.36}, {"member": "Re", "note": "The finer k-mesh moved r²SCAN+rVV10's binding energy from 4.10 to 3.65 eV, so it probably depends on the cell's size too.", "r²SCAN+rVV10": 1.31, "HSE06+rVV10": 1.4, "rev-vdW-DF2": 1.13, "RPBE": 1.14}, {"member": "Ir", "r²SCAN+rVV10": 1.1, "HSE06+rVV10": 1.22, "rev-vdW-DF2": 1.03, "RPBE": 1.17}, {"member": "Pt", "r²SCAN+rVV10": 1.37, "HSE06+rVV10": 1.43, "rev-vdW-DF2": 1.31, "RPBE": 1.46}, {"member": "Au", "note": "The finer k-mesh moved r²SCAN+rVV10's binding energy from 1.79 to 1.51 eV, so it probably depends on the cell's size too. On that mesh the guest leaves a band partly filled, which at this coverage costs an energy that a lone atom wouldn't pay.", "r²SCAN+rVV10": 1.7, "HSE06+rVV10": 1.7, "rev-vdW-DF2": 1.53, "RPBE": 1.65}, {"member": "Pb", "note": "In r²SCAN+rVV10 the cell's moment is 2 μB at the upper landing and 0 at the top, so the barrier assumes that the spin changes freely on the way. The finer k-mesh moved r²SCAN+rVV10's binding energy from 2.13 to 1.85 eV, so it probably depends on the cell's size too. On that mesh the guest leaves a band partly filled, which at this coverage costs an energy that a lone atom wouldn't pay. The finer k-mesh moved r²SCAN+rVV10's barrier from 3.56 to 4.09 eV, so it probably depends on the cell's size too. On that mesh the guest leaves a band partly filled, which at this coverage costs an energy that a lone atom wouldn't pay.", "r²SCAN+rVV10": 4.09, "HSE06+rVV10": 4.0, "rev-vdW-DF2": 3.77, "RPBE": 3.84}, {"member": "Bi", "note": "In r²SCAN+rVV10 the cell's moment is 3 μB at the upper landing and 1 at the top, so the barrier assumes that the spin changes freely on the way. The finer k-mesh moved r²SCAN+rVV10's binding energy from 0.45 to 0.26 eV, so it probably depends on the cell's size too. On that mesh the guest leaves a band partly filled, which at this coverage costs an energy that a lone atom wouldn't pay. The finer k-mesh moved r²SCAN+rVV10's barrier from 2.60 to 3.27 eV, so it probably depends on the cell's size too. On that mesh the guest leaves a band partly filled, which at this coverage costs an energy that a lone atom wouldn't pay.", "r²SCAN+rVV10": 3.27, "HSE06+rVV10": 3.07, "rev-vdW-DF2": 2.55, "RPBE": 2.79}], "agreement": {"margin": 0.1, "all methods": {"on_each_member's_sign": {"agree": 39, "disagree": 0}, "on_each_pair's_order": {"agree": 651, "disagree": 15, "too_close_to_tell": 75}}, "HSE06+rVV10 against r²SCAN+rVV10": {"on_each_member's_sign": {"agree": 39, "disagree": 0}, "on_each_pair's_order": {"agree": 683, "too_close_to_tell": 57}, "mean_difference": 0.0456, "mean_absolute_difference_as_percent_of_the_mean_size": 3.6, "mean_absolute_difference_in_changes_between_members_as_percent_of_their_mean_size": 8.6}, "rev-vdW-DF2 against r²SCAN+rVV10": {"on_each_member's_sign": {"agree": 39, "disagree": 0}, "on_each_pair's_order": {"agree": 669, "disagree": 4, "too_close_to_tell": 68}, "mean_difference": -0.355, "mean_absolute_difference_as_percent_of_the_mean_size": 12.4, "mean_absolute_difference_in_changes_between_members_as_percent_of_their_mean_size": 13.3}, "RPBE against r²SCAN+rVV10": {"on_each_member's_sign": {"agree": 39, "disagree": 0}, "on_each_pair's_order": {"agree": 659, "disagree": 6, "too_close_to_tell": 76}, "mean_difference": -0.285, "mean_absolute_difference_as_percent_of_the_mean_size": 10.5, "mean_absolute_difference_in_changes_between_members_as_percent_of_their_mean_size": 16.8}}}, {"quantity": "the atom's binding energy in the deepest minimum that was found at the opening with the sheet's atoms in their places, from the free atom (positive where it binds), in eV", "methods_and_checks": ["Plane-wave PAW DFT in our DFT code, on a neutral, free-standing sheet. r²SCAN+rVV10 (in TaS₂ and NbS₂, rev-vdW-DF2) relaxed the minima and paths, which the learned potential PET-MAD-S 1.6 proposed, and the other functionals are single points at its structures. The barriers are unchecked, as we found no measured one for a metal's passage through a known opening. Against related measurements, mostly on supported sheets or bulk crystals, r²SCAN+rVV10 missed two of our marks. Taking a top under the free atom's energy plus 0.3 eV as passable, it gave 4 of 5 reported outcomes (3 of them inferred with DFT's help), but not the only one that was blocked, Au at bilayer silica. For K on graphene it gave a binding 46% (0.46 eV) stronger, and a height just over 7% lower, than those on graphite, against marks of 25% and 7%. It met our marks on 6 bond lengths in graphene's holes (1.2% off on average; 4 are EXAFS fits of N-doped carbon powders) and on adatoms' sites and magnetism (5 of 6 right, but not Co's site). The search can miss a lower path or minimum. A second one, with other random starts and twice the effort, moved 5 of 58 random cases' barriers by over 0.1 eV: one down by 0.4 eV (53%), and four up by 8 to 14%. Another learned potential led DFT to a barrier over 0.1 eV lower in 2 of 27 (by 4 to 5%), and to such a deeper minimum in 1 of 28 (by 7% of its binding). Cells about twice as large moved 10 barriers by 0.05 eV on average (1.5% of their mean, but 45% of the smallest), and their binding energies by up to 7%, though the cases that depend most on the k-mesh weren't among them. In 4 cases VASP, on the same structures, differed by up to 0.02 eV in the barrier (at most 8%) and up to 0.13 eV in the binding energy (29% of that one)."], "members": [{"member": "Li", "note": "The finer k-mesh moved r²SCAN+rVV10's barrier from 2.96 to 3.41 eV, so it probably depends on the cell's size too. On that mesh the guest leaves a band partly filled, which at this coverage costs an energy that a lone atom wouldn't pay.", "r²SCAN+rVV10": 2.69, "HSE06+rVV10": 2.63, "rev-vdW-DF2": 2.67, "RPBE": 2.44}, {"member": "Na", "note": "The finer k-mesh moved r²SCAN+rVV10's barrier from 3.98 to 4.58 eV, so it probably depends on the cell's size too. On that mesh the guest leaves a band partly filled, which at this coverage costs an energy that a lone atom wouldn't pay.", "r²SCAN+rVV10": 2.27, "HSE06+rVV10": 2.16, "rev-vdW-DF2": 2.11, "RPBE": 1.88}, {"member": "Mg", "note": "The finer k-mesh moved r²SCAN+rVV10's binding energy from 1.57 to 1.30 eV, so it probably depends on the cell's size too. On that mesh the guest leaves a band partly filled, which at this coverage costs an energy that a lone atom wouldn't pay. The finer k-mesh moved r²SCAN+rVV10's barrier from 2.70 to 3.23 eV, so it probably depends on the cell's size too. On that mesh the guest leaves a band partly filled, which at this coverage costs an energy that a lone atom wouldn't pay.", "r²SCAN+rVV10": 1.3, "HSE06+rVV10": 1.08, "rev-vdW-DF2": 1.09, "RPBE": 0.79}, {"member": "Al", "note": "The finer k-mesh moved r²SCAN+rVV10's barrier from 2.19 to 2.67 eV, so it probably depends on the cell's size too. On that mesh the guest leaves a band partly filled, which at this coverage costs an energy that a lone atom wouldn't pay.", "r²SCAN+rVV10": 2.27, "HSE06+rVV10": 2.33, "rev-vdW-DF2": 2.38, "RPBE": 1.98}, {"member": "K", "note": "The finer k-mesh moved r²SCAN+rVV10's barrier from 5.59 to 6.34 eV, so it probably depends on the cell's size too. On that mesh the guest leaves a band partly filled, which at this coverage costs an energy that a lone atom wouldn't pay.", "r²SCAN+rVV10": 2.67, "HSE06+rVV10": 2.56, "rev-vdW-DF2": 2.5, "RPBE": 2.18}, {"member": "Ca", "note": "The finer k-mesh moved r²SCAN+rVV10's binding energy from 3.74 to 3.46 eV, so it probably depends on the cell's size too. On that mesh the guest leaves a band partly filled, which at this coverage costs an energy that a lone atom wouldn't pay. The finer k-mesh moved r²SCAN+rVV10's barrier from 3.92 to 4.52 eV, so it probably depends on the cell's size too. On that mesh the guest leaves a band partly filled, which at this coverage costs an energy that a lone atom wouldn't pay.", "r²SCAN+rVV10": 3.46, "HSE06+rVV10": 3.09, "rev-vdW-DF2": 3.23, "RPBE": 2.76}, {"member": "Sc", "note": "The finer k-mesh moved r²SCAN+rVV10's binding energy from 4.56 to 3.95 eV, so it probably depends on the cell's size too. On that mesh the guest leaves a band partly filled, which at this coverage costs an energy that a lone atom wouldn't pay.", "r²SCAN+rVV10": 3.95, "HSE06+rVV10": 3.56, "rev-vdW-DF2": 4.15, "RPBE": 3.59}, {"member": "V", "note": "The finer k-mesh moved r²SCAN+rVV10's binding energy from 3.47 to 3.00 eV, so it probably depends on the cell's size too. On that mesh the guest leaves a band partly filled, which at this coverage costs an energy that a lone atom wouldn't pay.", "HSE06+rVV10": 2.7, "rev-vdW-DF2": 3.59}, {"member": "Cr", "note": "The finer k-mesh moved r²SCAN+rVV10's barrier from 2.30 to 2.76 eV, so it probably depends on the cell's size too. On that mesh the guest leaves a band partly filled, which at this coverage costs an energy that a lone atom wouldn't pay.", "r²SCAN+rVV10": 2.18, "HSE06+rVV10": 2.04, "rev-vdW-DF2": 2.43, "RPBE": 1.89}, {"member": "Mn", "note": "The finer k-mesh moved r²SCAN+rVV10's binding energy from 2.47 to 2.08 eV, so it probably depends on the cell's size too. On that mesh the guest leaves a band partly filled, which at this coverage costs an energy that a lone atom wouldn't pay.", "r²SCAN+rVV10": 2.08, "HSE06+rVV10": 1.67, "rev-vdW-DF2": 2.3, "RPBE": 1.81}, {"member": "Fe", "r²SCAN+rVV10": 3.36, "HSE06+rVV10": 2.55, "rev-vdW-DF2": 3.67, "RPBE": 2.99}, {"member": "Co", "r²SCAN+rVV10": 3.58, "HSE06+rVV10": 2.62, "rev-vdW-DF2": 4.0, "RPBE": 3.13}, {"member": "Ni", "note": "The finer k-mesh moved r²SCAN+rVV10's barrier from 1.53 to 1.80 eV, so it probably depends on the cell's size too.", "r²SCAN+rVV10": 4.0, "HSE06+rVV10": 3.18, "rev-vdW-DF2": 4.26, "RPBE": 3.49}, {"member": "Cu", "note": "The finer k-mesh moved r²SCAN+rVV10's barrier from 1.75 to 2.15 eV, so it probably depends on the cell's size too. On that mesh the guest leaves a band partly filled, which at this coverage costs an energy that a lone atom wouldn't pay.", "r²SCAN+rVV10": 2.87, "HSE06+rVV10": 2.43, "rev-vdW-DF2": 2.54, "RPBE": 1.99}, {"member": "Zn", "note": "The finer k-mesh moved r²SCAN+rVV10's barrier from 1.96 to 2.65 eV, so it probably depends on the cell's size too.", "r²SCAN+rVV10": 0.2, "HSE06+rVV10": 0.23, "rev-vdW-DF2": 0.16, "RPBE": -0.13}, {"member": "Ga", "note": "The finer k-mesh moved r²SCAN+rVV10's barrier from 2.93 to 3.56 eV, so it probably depends on the cell's size too. On that mesh the guest leaves a band partly filled, which at this coverage costs an energy that a lone atom wouldn't pay.", "r²SCAN+rVV10": 2.17, "HSE06+rVV10": 2.2, "rev-vdW-DF2": 2.25, "RPBE": 1.78}, {"member": "Sr", "note": "The finer k-mesh moved r²SCAN+rVV10's binding energy from 3.73 to 3.46 eV, so it probably depends on the cell's size too. On that mesh the guest leaves a band partly filled, which at this coverage costs an energy that a lone atom wouldn't pay. The finer k-mesh moved r²SCAN+rVV10's barrier from 4.71 to 5.37 eV, so it probably depends on the cell's size too. On that mesh the guest leaves a band partly filled, which at this coverage costs an energy that a lone atom wouldn't pay.", "r²SCAN+rVV10": 3.46, "HSE06+rVV10": 3.17, "rev-vdW-DF2": 3.15, "RPBE": 2.68}, {"member": "Y", "note": "The finer k-mesh moved r²SCAN+rVV10's binding energy from 4.84 to 4.18 eV, so it probably depends on the cell's size too. On that mesh the guest leaves a band partly filled, which at this coverage costs an energy that a lone atom wouldn't pay. The finer k-mesh moved r²SCAN+rVV10's barrier from 2.59 to 2.87 eV, so it probably depends on the cell's size too. On that mesh the guest leaves a band partly filled, which at this coverage costs an energy that a lone atom wouldn't pay.", "r²SCAN+rVV10": 4.18, "HSE06+rVV10": 4.14, "rev-vdW-DF2": 4.35, "RPBE": 3.74}, {"member": "Zr", "note": "The finer k-mesh moved r²SCAN+rVV10's binding energy from 5.05 to 4.48 eV, so it probably depends on the cell's size too.", "r²SCAN+rVV10": 4.48, "HSE06+rVV10": 4.76, "rev-vdW-DF2": 5.13, "RPBE": 4.39}, {"member": "Nb", "note": "The finer k-mesh moved r²SCAN+rVV10's binding energy from 4.63 to 4.06 eV, so it probably depends on the cell's size too. The finer k-mesh moved r²SCAN+rVV10's barrier from 1.81 to 2.21 eV, so it probably depends on the cell's size too.", "r²SCAN+rVV10": 4.06, "HSE06+rVV10": 4.14, "rev-vdW-DF2": 4.94, "RPBE": 4.03}, {"member": "Mo", "note": "The finer k-mesh moved r²SCAN+rVV10's binding energy from 3.27 to 2.73 eV, so it probably depends on the cell's size too.", "r²SCAN+rVV10": 2.73, "HSE06+rVV10": 2.75, "rev-vdW-DF2": 3.89, "RPBE": 2.84}, {"member": "Ru", "note": "The finer k-mesh moved r²SCAN+rVV10's binding energy from 4.58 to 4.33 eV, so it probably depends on the cell's size too.", "r²SCAN+rVV10": 4.33, "HSE06+rVV10": 4.09, "rev-vdW-DF2": 4.87, "RPBE": 3.87}, {"member": "Rh", "note": "The finer k-mesh moved r²SCAN+rVV10's barrier from 1.24 to 1.55 eV, so it probably depends on the cell's size too.", "r²SCAN+rVV10": 4.1, "HSE06+rVV10": 3.82, "rev-vdW-DF2": 4.68, "RPBE": 3.65}, {"member": "Pd", "note": "The finer k-mesh moved r²SCAN+rVV10's barrier from 1.60 to 2.02 eV, so it probably depends on the cell's size too.", "r²SCAN+rVV10": 3.61, "HSE06+rVV10": 3.25, "rev-vdW-DF2": 3.37, "RPBE": 2.47}, {"member": "Ag", "note": "The finer k-mesh moved r²SCAN+rVV10's barrier from 2.04 to 2.53 eV, so it probably depends on the cell's size too. On that mesh the guest leaves a band partly filled, which at this coverage costs an energy that a lone atom wouldn't pay.", "r²SCAN+rVV10": 1.5, "HSE06+rVV10": 1.42, "rev-vdW-DF2": 1.32, "RPBE": 0.74}, {"member": "Cd", "note": "The finer k-mesh moved r²SCAN+rVV10's barrier from 3.15 to 3.87 eV, so it probably depends on the cell's size too.", "r²SCAN+rVV10": 0.25, "HSE06+rVV10": 0.26, "rev-vdW-DF2": 0.18, "RPBE": -0.16}, {"member": "In", "note": "The finer k-mesh moved r²SCAN+rVV10's barrier from 4.12 to 4.72 eV, so it probably depends on the cell's size too. On that mesh the guest leaves a band partly filled, which at this coverage costs an energy that a lone atom wouldn't pay.", "r²SCAN+rVV10": 2.17, "HSE06+rVV10": 2.19, "rev-vdW-DF2": 2.21, "RPBE": 1.7}, {"member": "Sn", "note": "The finer k-mesh moved r²SCAN+rVV10's binding energy from 2.24 to 1.94 eV, so it probably depends on the cell's size too. On that mesh the guest leaves a band partly filled, which at this coverage costs an energy that a lone atom wouldn't pay. The finer k-mesh moved r²SCAN+rVV10's barrier from 3.07 to 3.50 eV, so it probably depends on the cell's size too. On that mesh the guest leaves a band partly filled, which at this coverage costs an energy that a lone atom wouldn't pay.", "r²SCAN+rVV10": 1.94, "HSE06+rVV10": 1.96, "rev-vdW-DF2": 2.24, "RPBE": 1.62}, {"member": "Sb", "note": "The finer k-mesh moved r²SCAN+rVV10's binding energy from 0.71 to 0.36 eV, so it probably depends on the cell's size too. The finer k-mesh moved r²SCAN+rVV10's barrier from 2.36 to 2.77 eV, so it probably depends on the cell's size too.", "r²SCAN+rVV10": 0.36, "HSE06+rVV10": 0.53, "rev-vdW-DF2": 0.79, "RPBE": 0.03}, {"member": "Cs", "note": "The finer k-mesh moved r²SCAN+rVV10's barrier from 7.06 to 7.83 eV, so it probably depends on the cell's size too. On that mesh the guest leaves a band partly filled, which at this coverage costs an energy that a lone atom wouldn't pay.", "r²SCAN+rVV10": 2.88, "HSE06+rVV10": 2.8, "rev-vdW-DF2": 2.7, "RPBE": 2.32}, {"member": "Hf", "note": "The finer k-mesh moved r²SCAN+rVV10's binding energy from 5.13 to 4.51 eV, so it probably depends on the cell's size too.", "r²SCAN+rVV10": 4.51, "HSE06+rVV10": 4.49, "rev-vdW-DF2": 4.68, "RPBE": 4.0}, {"member": "Ta", "note": "The finer k-mesh moved r²SCAN+rVV10's binding energy from 5.39 to 4.80 eV, so it probably depends on the cell's size too.", "r²SCAN+rVV10": 4.8, "HSE06+rVV10": 4.77, "rev-vdW-DF2": 5.2, "RPBE": 4.39}, {"member": "W", "note": "The finer k-mesh moved r²SCAN+rVV10's binding energy from 4.56 to 4.02 eV, so it probably depends on the cell's size too.", "r²SCAN+rVV10": 4.02, "HSE06+rVV10": 4.05, "rev-vdW-DF2": 4.92, "RPBE": 3.84}, {"member": "Re", "note": "The finer k-mesh moved r²SCAN+rVV10's binding energy from 4.10 to 3.65 eV, so it probably depends on the cell's size too.", "r²SCAN+rVV10": 3.65, "HSE06+rVV10": 3.38, "rev-vdW-DF2": 4.23, "RPBE": 3.25}, {"member": "Ir", "r²SCAN+rVV10": 4.88, "HSE06+rVV10": 4.78, "rev-vdW-DF2": 5.39, "RPBE": 4.31}, {"member": "Pt", "r²SCAN+rVV10": 4.7, "HSE06+rVV10": 4.6, "rev-vdW-DF2": 4.72, "RPBE": 3.72}, {"member": "Au", "note": "The finer k-mesh moved r²SCAN+rVV10's binding energy from 1.79 to 1.51 eV, so it probably depends on the cell's size too. On that mesh the guest leaves a band partly filled, which at this coverage costs an energy that a lone atom wouldn't pay.", "r²SCAN+rVV10": 1.51, "HSE06+rVV10": 1.43, "rev-vdW-DF2": 1.42, "RPBE": 0.54}, {"member": "Pb", "note": "The finer k-mesh moved r²SCAN+rVV10's binding energy from 2.13 to 1.85 eV, so it probably depends on the cell's size too. On that mesh the guest leaves a band partly filled, which at this coverage costs an energy that a lone atom wouldn't pay. The finer k-mesh moved r²SCAN+rVV10's barrier from 3.56 to 4.09 eV, so it probably depends on the cell's size too. On that mesh the guest leaves a band partly filled, which at this coverage costs an energy that a lone atom wouldn't pay.", "r²SCAN+rVV10": 1.85, "HSE06+rVV10": 1.9, "rev-vdW-DF2": 2.18, "RPBE": 1.55}, {"member": "Bi", "note": "The finer k-mesh moved r²SCAN+rVV10's binding energy from 0.45 to 0.26 eV, so it probably depends on the cell's size too. On that mesh the guest leaves a band partly filled, which at this coverage costs an energy that a lone atom wouldn't pay. The finer k-mesh moved r²SCAN+rVV10's barrier from 2.60 to 3.27 eV, so it probably depends on the cell's size too. On that mesh the guest leaves a band partly filled, which at this coverage costs an energy that a lone atom wouldn't pay.", "r²SCAN+rVV10": 0.26, "HSE06+rVV10": 0.32, "rev-vdW-DF2": 0.54, "RPBE": 0.01}]}]}